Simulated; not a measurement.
{"series": "Crystals of Al with 2 ligands bound by 1 C, 1 ligand bound by 1 C and 1 N", "what_changes": "the ligands, or the crystal's form", "about": "These values are gathered from the members' own records, and the series may have further members that aren't given here. A pair of members is compared in the methods that have both. The methods disagree on it if two put it in opposite orders, each by more than any stated margin, and it's otherwise too close to tell if one is within that margin. Signs are counted likewise. A percentage is null where the mean size is within the margin. Agreement between methods doesn't show that they're right.", "quantities": [{"quantity": "the static energy of sublimation, in kJ/mol", "methods_and_checks": ["Plane-wave PAW DFT in VASP 6.6.1, at 520 eV, without spin–orbit coupling. rev-vdW-DF2 relaxed the crystal, with its cell and in its starting symmetry unless a mode at Γ proved clearly unstable, and the free molecule. r²SCAN-D4, r²SCAN+rVV10 and, in all but the dearest crystals, PBE0-D4 are single points on those structures. The compound is taken to stay this crystal and to evaporate whole: melting, other crystal forms, the loss of a ligand and decomposition weren't calculated, so a value doesn't show that it can be sublimed. In a check against measurements, rev-vdW-DF2 met our marks for enthalpies and temperatures, but missed our mark for changes between like compounds. They're mostly halides, carbonyls, cyclopentadienyls and β-diketonates, with no amide or alkoxide. Some vibrations, single points and gases' shapes were redone after its first scores. On 69 measured crystals the enthalpy's mean error was 13% in rev-vdW-DF2, 13% in r²SCAN-D4, 19% in r²SCAN+rVV10 and 11% in PBE0-D4, with biases of +8%, +3%, +17% and +3%. Part of that is the measurements', as two of one compound differ by 13% on average, in the 39 that have several. In rev-vdW-DF2 the change between 92 like pairs was off by 14 kJ/mol (81% of its mean size), with the right sign in 40 of the 53 changes of 10 kJ/mol or more. On 29, the kelvins at which a measured pressure is reached were off by 8%, 12%, 8% and 12%, in that order of methods, and the pressures by a mean 1.0, 1.6, 1.0 and 1.7 powers of ten. For the 16 metal-organics, hypothetical packings included, log10 of the calculated pressure over the measured one averaged +1.2, +1.9, +0.1 and +2.4, and 9 M(acac)3's entropies of sublimation were 12 to 20% too high, which r²SCAN+rVV10's high enthalpies offset. Hypothetical packings were off by 24% in 25 enthalpies and 15% in 6 temperatures, in rev-vdW-DF2. The worst temperature, ZrBr4's, was off by -44%."], "members": [{"member": "Al(C9H22N3Si)(Me)2 (C9H22N3Si is [CH2-][Si](C)(C)C1N(C)CN(C)CN1C; Me is [CH3-]) in P2_1/c, COD 7002375", "rev-vdW-DF2": 113.9, "r²SCAN-D4": 103.9, "r²SCAN+rVV10": 117.4, "PBE0-D4": 97.4}, {"member": "Al(C14H28NSi3)(Et)2 (C14H28NSi3 is C[Si](C)(C)[C-]([Si](C)(C)C)[Si](C)(C)c1ccccn1; Et is C[CH2-]) in P-1, COD 4061618", "rev-vdW-DF2": 138.2, "r²SCAN-D4": 123.8, "r²SCAN+rVV10": 139.1, "PBE0-D4": 119.5}], "agreement": {"margin": 2.0, "all methods": {"on_each_member's_sign": {"agree": 2, "disagree": 0}, "on_each_pair's_order": {"agree": 1, "disagree": 0}}, "r²SCAN-D4 against rev-vdW-DF2": {"on_each_member's_sign": {"agree": 2, "disagree": 0}, "on_each_pair's_order": {"agree": 1, "disagree": 0}, "mean_difference": -12.2, "mean_absolute_difference_as_percent_of_the_mean_size": 9.7, "mean_absolute_difference_in_changes_between_members_as_percent_of_their_mean_size": 18.1}, "r²SCAN+rVV10 against rev-vdW-DF2": {"on_each_member's_sign": {"agree": 2, "disagree": 0}, "on_each_pair's_order": {"agree": 1, "disagree": 0}, "mean_difference": 2.2, "mean_absolute_difference_as_percent_of_the_mean_size": 1.7, "mean_absolute_difference_in_changes_between_members_as_percent_of_their_mean_size": 10.7}, "PBE0-D4 against rev-vdW-DF2": {"on_each_member's_sign": {"agree": 2, "disagree": 0}, "on_each_pair's_order": {"agree": 1, "disagree": 0}, "mean_difference": -17.6, "mean_absolute_difference_as_percent_of_the_mean_size": 14.0, "mean_absolute_difference_in_changes_between_members_as_percent_of_their_mean_size": 9.1}}}]}